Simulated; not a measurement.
{"formula": "Ra2PbF6", "space_group": "Immm", "property": "refractive index and optical absorption", "method": {"name": "r²SCAN with spin–orbit coupling, by independent particles, with the shift that would give HSE06's gap without the coupling, and without excitons, local fields or phonons", "program": "dft", "known_error": "In our tests it missed 15 measured gaps of compounds of Tl, Pb or Bi by 0.4 eV on average, mostly too low, and eight refractive indices were 4% too high."}, "notes": ["Each transition is smeared by 0.1 eV, which limits how well an onset is placed.", "In our tests on five halides of Tl or Pb, HSE06's gap with the coupling was 0.4 to 1.0 eV narrower than the measured one.", "The remaining notes are on the crystal's structure and ground state.", "Nearly all the compounds of Ra from which the hull is built are copies of like elements' compounds, so a missing competing phase is likelier than usual.", "Without spin–orbit coupling, the gap in r²SCAN of a halide of Tl or Pb is typically about 10% too narrow.", "With spin–orbit coupling a gap in r²SCAN is usually too narrow, so it needn't be nearer the real one than the gap without."], "structure": {"cell": {"a": 4.418, "b": 6.243, "c": 13.159}, "sites": [["Ra", "4i", 0, 0, 0.3358], ["Pb", "2a", 0, 0, 0], ["F", "4h", 0, 0.2696, 0.5], ["F", "8l", 0, 0.2406, 0.159]], "relaxed_in": "r²SCAN", "starting_structure": "a guess, made by putting other elements into another crystal's structure, with its cell estimated from like compounds, by learned potentials and a fit to DFT's volumes"}, "values": {"refractive_index_at_long_wavelengths": 1.63, "electronic_permittivity": 2.65, "refractive_index_at_589_nm": 1.65, "refractive_index_at_589_nm_by_polarisation": {"along a": 1.65, "along b": 1.64, "along c": 1.65}, "birefringence_at_long_wavelengths": 0.002, "birefringence_at_589_nm": 0.002, "abbe_number": 49, "onset_of_direct_absorption_at_1_per_μm_eV": 6.24, "onset_above_band_gap_eV": 0.44, "onset_of_direct_absorption_at_10_per_μm_eV": 6.24, "direct_absorption_at_589_nm_per_μm": 0, "efficiency_of_an_ideal_solar_cell_0.5_μm_thick_by_direct_absorption_percent": 0.0}, "ground_state": {"method": "r²SCAN", "program": "dft", "energy_above_hull_meV_per_atom": 13, "magnetic_order": "none"}, "notes_on_the_results": {"notes": ["Every transition is moved up by 1.00 eV, which without the coupling would make the least direct gap 6.66 eV, as in HSE06. The coupling narrows r²SCAN's least direct gap by 0.41 eV, to 5.24 eV, which the shift makes 6.24 eV. It narrows r²SCAN's band gap by 0.41 eV, and the same change turns the 6.21 eV in HSE06 into 5.80 eV.", "All polarisations reach 1 per μm together, at 6.24 eV.", "Up to 13 eV, the mean ε₂, smoothed by 0.1 eV, has peaks of 2.8 at 6.5 eV, 2.6 at 7.8 eV, 2.1 at 8.8 eV and 2.7 at 12.8 eV.", "Without the coupling, by the same functional and shift, absorption would reach 1 per μm at 6.66 eV, which is 0.45 eV above its band gap of 6.21 eV; the spread between polarisations would be 0.15 eV; the index at 589 nm would be 1.63; the Abbe number would be 55.9; a film's efficiency would be 0.0%."]}, "run_times": {"this_property": ["r²SCAN single point (9 atoms, 192 k-points): 12 s on 4 vCPUs (Intel Xeon).", "HSE06 single point with band energies (9 atoms, 36 k-points, bands at 4 k-points): 15 s on 16 vCPUs (Intel Xeon).", "r²SCAN+SOC single point with band energies (9 atoms, 48 k-points, with a search for the band edges over many further k-points): 81 s on 16 vCPUs (AMD EPYC).", "r²SCAN+SOC single point with independent-particle optics (9 atoms, 72 k-points, 4,608-point k-mesh for the optics, 98 empty bands): 22 min on 32 vCPUs (Intel Xeon).", "r²SCAN single point with independent-particle optics (9 atoms, 72 k-points, 4,608-point k-mesh for the optics, 49 empty bands): 3.3 min on 16 vCPUs (Intel Xeon).", "r²SCAN single point with independent-particle optics (9 atoms, 120 k-points, 49 empty bands, k·p interpolation between the k-points): 4.3 min on 4 vCPUs (Intel Xeon).", "Together these used 13 vCPU-hours."]}}